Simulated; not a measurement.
{"formula": "MoRh4Pt3", "space_group": "I4/mmm", "property": "optical response and colour of a metal", "method": {"name": "r²SCAN", "program": "dft", "known_error": "In our tests on 21 metals, its reflectance near 633 nm missed the measured one by 4 percentage points in the median, but by 19 to 28 in copper, TiN and AuAl₂, and in an earlier test by 38 in VN."}, "notes": ["The spectrum is that of independent particles, without local fields or spin–orbit coupling. The free electrons' damping isn't calculated, but taken as 0.1 eV. The transitions between bands are smeared by 0.1 eV, and their lifetimes, which would smooth peaks and dips, are left out.", "A reflectance is a flat surface's at normal incidence, and the colour is that of its mirror reflection in daylight. They and ε are means over polarisations. The film is free-standing and has that mean ε, and the sunlight is AM1.5G. The sphere is far smaller than the wavelength, and a value for a range is a mean over photon energy.", "The lowest plasmon is taken as the first energy at which ε₁ rises through zero with an ε₂ under 2, or under 5 if that zero is sharp."], "values": {"unscreened_plasma_energy_of_free_electrons_eV": 4.94, "least_unscreened_plasma_energy_over_polarisations_eV": 3.92, "polarisation_of_plasmon_and_onset": "across c", "lowest_plasmon_eV": null, "interband_onset_eV": null, "reflectance_percent": {"450 nm": 71, "550 nm": 74, "633 nm": 77, "650 nm": 77}, "permittivity_at_633_nm": {"ε1": -27, "ε2": 38}, "interband_ε2": {"0.5 eV": 201, "0.75 eV": 136, "1 eV": 92, "1.25 eV": 77, "1.5 eV": 62, "2 eV": 36, "3 eV": 21, "5 eV": 4.9}, "plasmonic_quality_−ε1/ε2_at_633_nm": 0.7, "colour_CIELAB": {"L*": 89, "a*": 1, "b*": 3, "C*": 3}, "sunlight_absorbed_by_an_opaque_piece_percent": 23, "daylight_through_a_10_nm_film_percent": 11, "width_of_hyperbolic_range_eV": 0.0, "absorption_of_a_small_sphere_in_water_um2_per_um3": {"400 to 700 nm": 7.6, "700 to 1350 nm": 1.8}, "mean_interband_ε2_from_800_to_2500_nm": 106}, "structure": {"cell": {"a": 3.881, "c": 15.386}, "sites": [["Mo", "2a", 0, 0, 0], ["Rh", "8g", 0, 0.5, 0.1197], ["Pt", "2b", 0, 0, 0.5], ["Pt", "4e", 0, 0, 0.2544]], "relaxed_in": "r²SCAN", "starting_structure": "a calculated one from the Alexandria database"}, "ground_state": {"method": "r²SCAN", "program": "dft", "energy_above_hull_meV_per_atom": 28, "magnetic_order": "none"}, "notes_on_the_results": {"notes": ["The free electrons' plasma energy is 4.94 eV (5.4 across c and 3.9 along c). The plasmon is given for light polarised across c, where the crystal conducts best. That polarisation's ε₁ first rises through zero at 8.97 eV, but with an ε₂ of 2.3 that is too damped to count as a plasmon. With such a loss a zero counts only if its width is under a fifth of its energy, and this one's width is 3.56 eV. That polarisation has no plasmon up to 24 eV.", "For light polarised across c, the ε₂ of the transitions between bands is already over 1 at 0.3 eV, the lowest energy that is looked at, so no onset is given.", "The absorption of a small sphere of it in water has no strong, clear peak between 0.5 and 5 eV, but rises to 75 μm² per μm³ by 5 eV. The sphere's plasmon needs ε₁ near −3.5 and a small ε₂.", "From 0.3 eV, the lowest energy that is looked at, to 0.68 eV, ε₁ is negative for one polarisation and positive for another. But to count as hyperbolic it has to be larger in size than ε₂ in both, and no such range is 0.05 eV wide. Within that stretch it comes nearest at 0.56 eV, where ε is −93 + 199i across c and 17 + 186i along c."]}, "run_times": {"this_property": ["r²SCAN single point with independent-particle optics (8 atoms, 512 k-points, 147 bands, k·p interpolation between the k-points): 2.0 min on 4 vCPUs (AMD EPYC)."]}}